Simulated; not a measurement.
{"formula": "SrB2Se6", "space_group": "Cmc2_1", "property": "refractive index and optical absorption", "method": {"name": "r²SCAN+rVV10 by independent particles, moved to HSE06's gap, without excitons, local fields, phonons or spin–orbit coupling", "program": "dft", "known_error": "In our tests on 54 crystals with direct gaps over 1.2 eV, it missed the refractive index measured below the gap by 3% on average, while Abbe numbers were about a quarter too high, and absorption near the edge was often only half the measured."}, "notes": ["The onsets share the error of HSE06's gap. In our tests on 150 semiconductors to which it gave 1 to 4 eV, HSE06 missed the measured gap by 0.3 eV on average, and was up to about 1 eV too narrow in ionic ones.", "The remaining notes are on the crystal's structure and ground state.", "The gap in r²SCAN+rVV10 is typically 20 to 30% too narrow, by our tests."], "caution": "The crystal's structure or ground state is in some doubt; see the notes after the results.", "structure": {"cell": {"a": 12.31, "b": 6.878, "c": 10.429}, "sites": [["Sr", "4a", 0, 0.2133, 0], ["B", "8b", 0.1074, 0.2818, 0.4418], ["Se", "4a", 0, 0.1561, 0.3109], ["Se", "4a", 0, 0.3477, 0.5905], ["Se", "8b", 0.1776, 0.4858, 0.8547], ["Se", "8b", 0.2071, 0.0924, 0.531]], "relaxed_in": "r²SCAN+rVV10", "starting_structure": "a guess, made by putting other elements into another crystal's structure, and relaxing or resizing it with learned potentials"}, "values": {"refractive_index_at_long_wavelengths": 2.41, "electronic_permittivity": 5.81, "refractive_index_at_589_nm": 2.56, "refractive_index_at_589_nm_by_polarisation": {"along a": 2.73, "along b": 2.44, "along c": 2.51}, "birefringence_at_long_wavelengths": 0.228, "birefringence_at_589_nm": 0.291, "abbe_number": 11, "onset_of_direct_absorption_at_1_per_μm_eV": 3.05, "onset_above_band_gap_eV": 0.36, "onset_of_direct_absorption_at_10_per_μm_eV": 3.32, "direct_absorption_at_589_nm_per_μm": 0, "efficiency_of_an_ideal_solar_cell_0.5_μm_thick_by_direct_absorption_percent": 4.1}, "ground_state": {"method": "r²SCAN+rVV10", "program": "dft", "energy_above_hull_meV_per_atom": 17, "magnetic_order": "none"}, "notes_on_the_results": {"notes": ["Every transition is moved up by 0.69 eV, which makes the least direct gap 2.79 eV, as in HSE06. The band gap in HSE06 is 2.68 eV, and without phonons nothing is absorbed between the two.", "The transition across r²SCAN+rVV10's least direct gap, at Γ, is forbidden or nearly so: its Kane energy 2|p|²/m is under 0.01 eV. The first transition at that point whose mean Kane energy is 1 eV or more lies 1.82 eV higher.", "Some polarisation reaches 1 per μm at 2.98 eV, and at 3.09 eV all of them do, a spread of 0.11 eV. By axis, it is first reached at 3.07 eV along a, 2.98 eV along b and 3.09 eV along c.", "Up to 10 eV, the mean ε₂, smoothed, has peaks of 8.0 at 6.8 eV and 7.8 at 8.3 eV.", "Sunlight (AM1.5G) offers 4.1 mA/cm² above the band gap of 2.68 eV, of which a film 500 nm thick on a mirror, with no reflection at its front, absorbs 1.9 by direct transitions. With only the radiative loss of a perfect absorber with that gap, a film's efficiency would be 4.1%.", "The remaining notes are on the crystal's structure and ground state.", "Learned potentials relaxed some other structures of this formula and put them higher, and DFT didn't calculate them, so one may still be lower."]}, "run_times": {"this_property": ["HSE06 single point with band energies (18 atoms, 32 k-points, bands at 2 k-points): 74 s on 16 vCPUs (AMD EPYC).", "r²SCAN+rVV10 single point with independent-particle optics, 2 runs (18 atoms, 48 k-points): 70 s (1 k-point for the optics, 42 empty bands) and 16 min (91 empty bands) on 4 vCPUs (AMD EPYC).", "Together these used 89 vCPU-minutes."]}}